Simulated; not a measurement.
{"formula": "CuNiPuO6", "space_group": "P4_2nm", "property": "magnetic ground state among collinear orders", "method": {"name": "r²SCAN+U (U = 2.4 eV on Ni and 1 eV on Pu)", "program": "dft", "known_error": "On oxides and halides with a U in our tests, it told rightly whether a magnet has a net moment or is an antiferromagnet in 158 of 184, missed measured ordered moments by 0.3 μB on average, and gave an order to 10 of 11 that really have none."}, "notes": ["The moments are spins alone, and a site's is that within a sphere whose radius is about 0.4 of its atom's shortest bond.", "A label such as O1 counts that element's sites, in the structure's order.", "The values with spin–orbit coupling rest on a further run, with no atom moved and the spins started along c. All the others leave it out. A small change in an actinide's spin doesn't show that the coupling matters little.", "The polarisation is averaged over about 0.1 eV.", "r²SCAN binds monovalent Cu in oxides too weakly against divalent Cu and the metal, by about 0.1 eV for each Cu atom in our test against measurement. So it makes Cu₂O unstable against CuO and Cu, though the real one is stable.", "The moments on plutonium are the spins alone, without the orbital moment, which opposes the spin and is usually as large or larger. The real moments on plutonium, and their order, may be quite different, or they may vanish."], "caution": "Some of these results are doubtful; see the notes after them.", "values": {"magnetic_order": "ferrimagnetic", "kind_of_order_is_decided_in_this_method": true, "net_moment_μB_per_formula_unit": 1.0, "magnetisation_T": 0.12, "site_moments_μB": {"Cu": -0.93, "Ni": 1.49, "Pu": 1.48, "O1": -0.23, "O2": -0.21, "O3": -0.24}, "spin_polarisation_at_fermi_level_percent": 100, "whole_band_gap_of_the_insulating_spin_eV": 1.61, "with_spin_orbit": {"sizes_of_spin_moments_μB": {"Cu": 0.92, "Ni": 1.5, "Pu": 1.32, "O": 0.2}, "net_spin_moment_μB_per_formula_unit": 1.0}, "without_it_on_the_same_k_points": {"sizes_of_spin_moments_μB": {"Cu": 0.93, "Ni": 1.49, "Pu": 1.48, "O": 0.23}, "net_spin_moment_μB_per_formula_unit": 1.0}, "list_of_orders": [{"order": "the ground state's order (spins opposed in all of the Cu–Ni pairs at 3.00 Å, none of the Ni–Pu pairs at 3.03 Å, all of the Cu–Pu pairs at 3.05 Å, all at 3.63 Å and all of the Cu–Ni pairs at 3.65 Å)", "energy_meV_per_magnetic_atom": -44}, {"order": "spins opposed in none of the Cu–Ni pairs at 3.00 Å, all of the Ni–Pu pairs at 3.03 Å, all of the Cu–Pu pairs at 3.05 Å, none at 3.63 Å and all of the Cu–Ni pairs at 3.65 Å", "energy_meV_per_magnetic_atom": -41}, {"order": "Cu and Pu opposed to Ni (spins opposed in all of the Cu–Ni pairs at 3.00 Å, all of the Ni–Pu pairs at 3.03 Å, none of the Cu–Pu pairs at 3.05 Å, none at 3.63 Å and all of the Cu–Ni pairs at 3.65 Å)", "energy_meV_per_magnetic_atom": -34}, {"order": "parallel spins", "energy_meV_per_magnetic_atom": 0}, {"order": "Ni opposed to Pu (spins opposed in none of the Cu–Ni pairs at 3.00 Å, all of the Ni–Pu pairs at 3.03 Å, all of the Cu–Pu pairs at 3.05 Å, all at 3.63 Å and none of the Cu–Ni pairs at 3.65 Å) (0.2 μB on Cu and 1.2 μB on Pu)", "energy_meV_per_magnetic_atom": 68}]}, "structure": {"cell": {"a": 4.68, "c": 9.107}, "sites": [["Cu", "2a", 0, 0, 0], ["Ni", "2a", 0, 0, 0.3313], ["Pu", "2a", 0, 0, 0.6647], ["O", "4c", 0.1919, 0.1919, 0.1645], ["O", "4c", 0.1975, 0.1975, 0.4982], ["O", "4c", 0.1954, 0.1954, 0.8319]], "relaxed_in": "r²SCAN+U (U = 2.4 eV on Ni and 1 eV on Pu)", "starting_structure": "a calculated one from the Alexandria database"}, "ground_state": {"method": "r²SCAN+U", "program": "dft", "energy_above_hull_meV_per_atom": 150}, "notes_on_the_results": {"notes": ["By their coarse meshes of k-points, the list's energies can be several meV off.", "Spins are opposed in all of the Cu–Ni pairs at 3.02 Å and in none of the Ni–Pu pairs at 3.04 Å.", "This is the lowest state found from 27 collinear starts. The list's distances and energies, per Cu or Ni or Pu atom, are from rougher runs with fewer k-points, on one structure close to the final one. With the two compared states relaxed and with the full k-points, this state lies 21 meV per Cu or Ni or Pu atom below parallel spins. The list leaves out further states, from −20 up.", "The electrons with a U may settle in several states, and this is the lowest that a search found in this cell.", "It is a half-metal, with its gap in the minority spin.", "The crystal comes out as a metal with its U, which suits insulators: a U favours moments, and an order of charges or orbitals that would open a gap can be missed."]}}